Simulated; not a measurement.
{"formula": "CaWON2", "space_group": "P1", "property": "band gap under pressure", "method": {"name": "r²SCAN, from cells of slightly less and more volume with the shape and atoms relaxed, at 0 K", "program": "dft", "known_error": "In our tests of r²SCAN on nine mostly stiff crystals without moments, the gap's dE/d ln V was on average 1.0 eV from the measured one and its dE/dP 7 meV per GPa, though a soft crystal's error per GPa can be many times that."}, "notes": ["The slopes leave out spin–orbit coupling, which can change them."], "caution": "Some of these results are doubtful; see the notes after them.", "values": {"gap_slope_with_pressure_meV_per_GPa": null, "gap_slope_with_log_volume_eV": null, "least_direct_gap_slope_with_log_volume_eV": null, "hydrostatic_bulk_modulus_GPa": 147}, "structure": {"cell": {"a": 5.516, "b": 5.533, "c": 9.632, "alpha": 74.29, "beta": 73.61, "gamma": 60.7}, "sites": [["Ca", "1a", 0, 0, 0], ["Ca", "1a", 0.2383, 0.2488, 0.2526], ["Ca", "1a", 0.4919, 0.49, 0.4991], ["Ca", "1a", 0.7449, 0.7788, 0.7348], ["W", "1a", 0.0939, 0.1504, 0.6344], ["W", "1a", 0.3542, 0.3984, 0.8727], ["W", "1a", 0.6291, 0.6328, 0.1173], ["W", "1a", 0.8778, 0.8561, 0.3672], ["O", "1a", 0.0791, 0.9032, 0.5303], ["O", "1a", 0.5181, 0.0271, 0.5312], ["O", "1a", 0.5618, 0.3766, 0.0441], ["O", "1a", 0.7846, 0.2494, 0.3019], ["N", "1a", 0.0203, 0.4843, 0.0339], ["N", "1a", 0.2112, 0.3155, 0.7521], ["N", "1a", 0.232, 0.717, 0.255], ["N", "1a", 0.2987, 0.7505, 0.7863], ["N", "1a", 0.487, 0.9447, 0.992], ["N", "1a", 0.6839, 0.8099, 0.2595], ["N", "1a", 0.7647, 0.2073, 0.7671], ["N", "1a", 0.9605, 0.4802, 0.502]], "relaxed_in": "r²SCAN", "starting_structure": "a calculated one from the Open Quantum Materials Database"}, "ground_state": {"method": "r²SCAN", "program": "dft", "energy_above_hull_meV_per_atom": 0, "band_gap_eV": 1.07, "band_gap_with_spin_orbit_eV": 1.06, "magnetic_order": "none"}, "notes_on_the_results": {"notes": ["With 2% less and more volume (steps of 0.02 in ln V), and the shape and atoms relaxed, the pressure changes by +3.20 and −2.66 GPa, which is a bulk modulus of 147 GPa. Each 1% of volume changes a by 0.21%, b by 0.37% and c by 0.46%, and the angles too.", "The r²SCAN gap changes by −59 meV when squeezed and by +78 meV when stretched. Those make no single slope. The squeezed side alone gives a dE/d ln V of 2.95 eV and the stretched side 3.91, and neither counts as a result.", "The least direct gap changes by −28 meV when squeezed and by +61 meV when stretched. Those make no single slope. The squeezed side alone gives a dE/d ln V of 1.39 eV and the stretched side 3.06, and neither counts as a result.", "The remaining notes are on the crystal's structure and ground state.", "At its size, the gap in r²SCAN is typically 20 to 40% too narrow, by our tests, and can be under half the real one."]}, "run_times": {"this_property": ["r²SCAN relaxation in a fixed cell, 11 runs (20 atoms, 168 k-points): from 53 s (5 steps) to 91 s (8 steps) on 16 vCPUs (AMD EPYC), summing to 13 min.", "r²SCAN single point with band energies, 3 runs (20 atoms): from 14 s (40 k-points, bands at 53 k-points) to 15 s (32 k-points, bands at 53 k-points) on 16 vCPUs (AMD EPYC), summing to 43 s.", "Together these used 3.5 vCPU-hours."]}}